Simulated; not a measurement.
{"formula": "C13H8ClF2NO", "space_group": "P-1", "property": "orbital make-up of the electronic states", "method": {"name": "r²SCAN+rVV10, with Löwdin's projections of the states", "program": "our DFT code", "known_error": "In our tests on 61 crystals, our DFT code and VASP agreed within 0.05 eV on a centre and 1 point on a share nine times in ten, but another choice of orbitals often changes a share by 10 to 60% of itself, and typically moves a centre by 0.1 eV, or by 0.3 for an early metal's d and 0.7 for a metal's p."}, "notes": ["Our DFT code projects the states on free atoms' orbitals, made orthogonal by Löwdin's method, and our own script averages over energy, so counts and shares are approximate.", "A shell's centre is the mean energy of the middle 80% of its filled states, over all its element's atoms, and its marks are the means around their 10% and 90% points. Its count includes its share of the bonds, so a formally empty shell has one too.", "Energies are from the valence-band top, and states are counted down to −12 eV. A shell may have gaps between its marks, so its centre is a mean and needn't be a level. Weight in a distant band can pull a mark far out, and the centre too.", "The shares of the highest filled and the lowest empty state are means over any states that are degenerate with them. Those within 0.3 eV can differ, since a flatter band nearby can outweigh that state.", "The rest of the states lies in shells that aren't named, such as most elements' outer s, or in no orbital, as between the atoms.", "The remaining notes are on the crystal's structure and ground state.", "In a crystal of molecules, the gap in r²SCAN+rVV10 was typically 35 to 45% narrower than by G₀W₀ in our tests."], "caution": "Some of these results are doubtful; see the notes after them.", "structure": {"cell": {"a": 5.082, "b": 8.001, "c": 13.388, "alpha": 76.56, "beta": 86.57, "gamma": 86.18}, "sites": [["C", "2i", 0.0087, 0.2528, 0.0059], ["C", "2i", 0.0294, 0.6999, 0.7963], ["C", "2i", 0.0532, 0.7781, 0.2671], ["C", "2i", 0.0901, 0.7085, 0.4523], ["C", "2i", 0.1187, 0.1749, 0.5372], ["C", "2i", 0.1493, 0.765, 0.1614], ["C", "2i", 0.1598, 0.107, 0.7217], ["C", "2i", 0.1763, 0.686, 0.3555], ["C", "2i", 0.1886, 0.2079, 0.1736], ["C", "2i", 0.2084, 0.6542, 0.9615], ["C", "2i", 0.2068, 0.1841, 0.0739], ["C", "2i", 0.2283, 0.6301, 0.8619], ["C", "2i", 0.239, 0.0848, 0.6251], ["H", "2i", 0.1866, 0.6339, 0.5194], ["H", "2i", 0.1866, 0.1552, 0.4626], ["H", "2i", 0.2356, 0.2328, 0.8756], ["H", "2i", 0.2588, 0.0319, 0.7883], ["H", "2i", 0.3379, 0.1541, 0.2281], ["H", "2i", 0.3591, 0.5991, 0.0147], ["H", "2i", 0.3763, 0.1133, 0.048], ["H", "2i", 0.3939, 0.5564, 0.8357], ["O", "2i", 0.3863, 0.7603, 0.1358], ["N", "2i", 0.0448, 0.2359, 0.9035], ["Cl", "2i", 0.4323, 0.5339, 0.3492], ["F", "2i", 0.0511, 0.6798, 0.6985], ["F", "2i", 0.4409, 0.9695, 0.6169]], "relaxed_in": "r²SCAN+rVV10", "starting_structure": "a measured one from the Crystallography Open Database"}, "values": {"filled_shells": {"C 2p": {"electrons_per_atom": 2.7, "centre_eV": -5.3, "lower_mark_eV": -10.0, "upper_mark_eV": -1.1}, "H 1s": {"electrons_per_atom": 0.7, "centre_eV": -6.46, "lower_mark_eV": -10.4, "upper_mark_eV": -3.7}, "O 2p": {"electrons_per_atom": 4.7, "centre_eV": -3.52, "lower_mark_eV": -7.2, "upper_mark_eV": -1.0}, "N 2p": {"electrons_per_atom": 3.8, "centre_eV": -6.2, "lower_mark_eV": -10.8, "upper_mark_eV": -1.1}, "Cl 3p": {"electrons_per_atom": 5.1, "centre_eV": -3.31, "lower_mark_eV": -6.7, "upper_mark_eV": -1.2}, "F 2p": {"electrons_per_atom": 5.3, "centre_eV": -6.13, "lower_mark_eV": -9.4, "upper_mark_eV": -3.3}}, "shares_within_0.3_eV_of_the_valence_band_top_percent": {"C 2p": 66, "N 2p": 19, "O 2p": 7, "F 2p": 5, "Cl 3p": 1, "the rest": 1}, "shares_within_0.3_eV_of_the_conduction_band_bottom_percent": {"C 2p": 79, "O 2p": 10, "N 2p": 4, "Cl 3p": 1, "F 2p": 1, "the rest": 5}, "shares_of_the_highest_filled_state_percent": {"C 2p": 65, "N 2p": 21, "O 2p": 7, "F 2p": 5, "the rest": 1}, "shares_of_the_lowest_empty_state_percent": {"C 2p": 80, "O 2p": 9, "N 2p": 3, "Cl 3p": 1, "F 2p": 1, "the rest": 5}}, "ground_state": {"method": "r²SCAN+rVV10", "program": "our DFT code", "energy_above_hull_meV_per_atom": 300, "magnetic_order": "none"}, "notes_on_the_results": {"notes": ["What a shell has below the lowest energy that is counted, as in the 2s bands of N, O and F, is left out, so its count can be short. That limit may run through a band here, so the marks and centres of C 2p, H 1s and N 2p may depend on it.", "The remaining notes are on the crystal's structure and ground state.", "Its volume ends 9% smaller and its cell's b ends 8% shorter than in the measured structure from which it began. The calculation leaves out thermal and zero-point expansion."]}, "run_times": {"this_property": ["Our DFT code, r²SCAN+rVV10 single point with density of states (52 atoms, 60 k-points, 385-point k-mesh for the density of states): 3.2 min on 16 vCPUs (Intel Xeon)."]}}